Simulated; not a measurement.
{"material": "amorphous SiO₂/largely crystalline HfO₂ with an oxide layer of 50% Ba and 50% La", "family": "dipole layers between amorphous silica and largely crystalline hafnia", "design": {"dopant": "Ba", "codopant": "La", "share": 50}, "added_cations_1e14_per_cm2": {"Ba": 3.63, "La": 3.63}, "method": "Learned potentials made this structure. NEP89 quenched the two films, and PET-MAD relaxed them, and then, with every mass set to 25 u, melted the middle of the stack at 5000 K, held it at 3200 K for 4.5 ps, cooled it to 1400 K in 9 ps and then to 100 K, and relaxed it. r²SCAN at 500 eV (PAW, Γ point, dipole correction) then relaxed it for up to 12 steps, towards 0.12 eV/Å. Atoms tagged 0 stayed where the potentials put them, and those tagged 2 moved as one body. The undoped stacks' and crystalline oxides' values were calculated beforehand in the DFT code, with the same PAW files. A threshold shift is the vacuum step of a blank, which is the same stack with a layer of HfO₂, less this stack's.", "check_against_measurements": "This method missed its check: for six elements, differences between mean shifts were 0.32 V off, where 0.25 was allowed and predicting no change gives 0.44. That supports a large change's direction, and not its size. The other quantities are unchecked. No measured shift was compared for Ba.", "limits": "There is no silicon channel, gate metal or fixed charge, and the layer was put at the interface by hand. The potentials have no explicit long-range electrostatics. PET-MAD's energies favour large dipoles more than r²SCAN's do, so it probably exaggerates differences between layers. The slab's free faces can set its gap. The melt's height is fixed by an assumed volume for each oxide, which the added thickness mostly repeats.", "note": "This is one small glass. Its step scatters from glass to glass by 0.6 to 1.2 V, depending on the layer, so only the mean of many is a prediction. A state's shares are as the DFT code divides it among the atoms, and another division would give other shares.", "zero_of_the_shifts": "The blank only adds HfO₂ to HfO₂, which should shift nothing, yet its vacuum step lies 0.26 ± 0.05 V from that of the stack with no layer, for an unknown cause. So the zero of these shifts is unsure by about that much, and those from the blank were mostly more negative than the measured ones.", "threshold_shift_of_all_cells_V": {"mean": -1.017, "standard_error": 0.071, "cells": 128, "mean_from_the_stack_with_no_layer": -0.752}, "r2SCAN": {"vacuum_step_hafnia_less_silica_eV": -1.294, "slab_gap_eV": 3.97, "highest_filled_state_shares": {"O": 0.94, "Si": 0.03, "Hf": 0.01, "La": 0.02, "Ba": 0.01}, "lowest_empty_state_shares": {"O": 0.4, "Si": 0.0, "Hf": 0.6, "La": 0.0, "Ba": 0.0}, "threshold_shift_V": -0.497, "largest_force_left_eV_per_angstrom": 0.109, "dopants": {"Ba": {"effective_coordination_number": 6.41, "oxygen_bond_angstrom": 2.745, "share_of_its_oxygens_on_Si": 0.5, "share_of_its_oxygens_on_Hf": 0.55}, "La": {"effective_coordination_number": 5.26, "oxygen_bond_angstrom": 2.412, "share_of_its_oxygens_on_Si": 0.76, "share_of_its_oxygens_on_Hf": 0.24}}, "Si_O_Si_bridges": 41, "oxygens_on_one_Si": 14, "O_O_bonds": 0}, "structure_from_the_learned_potentials": {"cell_angstrom": [10.5, 10.5, 30.0], "elements": "O O Si O Si O Si O O O O Si O Si O O Si O O O O O O Si O O O O Si O O O Si Si Si O O Si O O Si O Si O O Si Si O O Si O Si Si O Si Si O O O O O O O O O O O Si O O Si Si Hf O O Hf O Hf Hf O O O O O O Hf O Hf O O O O O Hf Hf O Hf Hf O O Hf Hf O O Hf Hf Hf O O Hf O Hf O O O O O O Hf Hf O O O Hf O Hf O O O O O O O O O O O O Hf O O O Hf Hf O La O La Ba La O O O Ba Ba O La O O Ba O O", "tags": "111000110001001010101111110011110111101001001100010100001011100110110101222222112212222211212222122111211211212111222212121211211121111121121121111111111111111111", "positions_angstrom": [[7.142, 3.311, 10.69], [3.114, 6.002, 10.275], [9.637, 6.688, 10.171], [10.055, 2.446, 9.177], [4.059, 4.326, 6.227], [10.076, 6.903, 8.019], [3.22, 6.523, 11.845], [9.1, 2.307, 12.15], [9.13, 8.247, 6.14], [6.52, 6.773, 7.982], [8.006, 0.011, 6.072], [4.765, 9.085, 11.07], [5.602, 4.932, 6.161], [1.937, 6.441, 5.919], [0.642, 7.465, 9.964], [5.473, 0.71, 6.81], [4.414, 5.176, 14.372], [7.048, 4.171, 8.214], [9.836, 5.802, 14.244], [9.766, 10.467, 7.925], [8.992, 0.388, 10.388], [5.69, 8.062, 10.186], [4.12, 10.141, 9.985], [3.926, 1.19, 9.563], [5.358, 1.954, 9.322], [9.479, 6.713, 11.806], [3.003, 5.303, 5.381], [2.064, 6.485, 7.544], [9.649, 0.797, 11.824], [7.966, 4.675, 12.782], [1.792, 4.03, 9.242], [6.771, 2.362, 13.242], [3.913, 1.186, 6.654], [8.705, 6.094, 13.111], [6.118, 3.422, 9.448], [5.99, 0.979, 15.873], [4.318, 5.743, 12.802], [9.46, 9.825, 6.435], [4.736, 3.615, 14.492], [7.665, 1.368, 8.267], [1.809, 9.397, 6.177], [8.259, 7.491, 9.708], [6.841, 5.403, 7.159], [6.835, 9.361, 8.186], [9.228, 10.223, 12.929], [0.338, 3.732, 9.892], [6.793, 7.977, 9.041], [0.389, 10.054, 5.651], [3.007, 0.001, 5.944], [5.8, 10.018, 16.519], [3.948, 2.685, 5.935], [3.297, 4.712, 9.293], [1.074, 7.456, 8.38], [0.328, 6.162, 5.614], [9.141, 1.09, 8.941], [9.542, 6.713, 6.492], [2.207, 2.316, 13.341], [3.537, 4.511, 7.708], [4.795, 4.297, 9.838], [6.566, 9.482, 17.882], [9.872, 5.052, 9.892], [3.166, 1.264, 8.099], [1.465, 8.93, 7.739], [0.87, 3.356, 11.42], [3.598, 8.125, 11.722], [2.218, 7.992, 5.415], [0.785, 0.763, 11.702], [7.687, 3.16, 12.215], [8.254, 5.712, 6.379], [3.007, 1.878, 10.724], [6.946, 0.243, 7.316], [1.818, 2.032, 11.828], [9.794, 8.859, 24.182], [2.79, 2.362, 22.613], [8.039, 4.766, 24.608], [8.043, 0.952, 23.093], [9.788, 2.364, 22.61], [4.541, 0.952, 23.096], [4.813, 4.893, 19.029], [8.105, 1.412, 20.86], [2.791, 7.609, 22.596], [1.042, 10.004, 24.613], [7.713, 9.004, 20.314], [8.045, 10.008, 24.614], [9.792, 5.082, 22.794], [6.293, 8.86, 24.185], [6.291, 10.336, 22.804], [1.044, 6.197, 23.076], [6.297, 1.131, 18.974], [1.311, 3.363, 19.723], [4.539, 10.007, 24.619], [4.558, 8.785, 20.131], [9.797, 7.61, 22.594], [2.793, 3.615, 24.194], [6.292, 3.618, 24.189], [8.04, 2.322, 24.565], [2.712, 2.219, 20.438], [9.79, 3.616, 24.192], [9.794, 10.336, 22.798], [6.229, 6.518, 18.78], [6.191, 2.364, 20.543], [9.639, 7.83, 20.457], [4.544, 2.32, 24.57], [5.573, 5.962, 15.257], [6.224, 7.64, 20.49], [1.042, 0.951, 23.092], [10.016, 2.456, 20.387], [0.972, 6.833, 20.829], [1.042, 7.561, 24.552], [8.196, 10.442, 18.918], [1.042, 4.76, 24.61], [0.553, 9.216, 17.619], [0.894, 7.836, 16.298], [3.142, 6.081, 18.789], [6.292, 5.083, 22.788], [8.045, 7.567, 24.547], [6.287, 2.362, 22.609], [2.794, 5.08, 22.796], [2.831, 7.445, 20.264], [8.043, 6.2, 23.074], [2.159, 8.659, 18.83], [4.544, 4.764, 24.61], [7.997, 6.481, 20.921], [2.792, 8.858, 24.184], [1.027, 1.17, 21.029], [10.053, 1.615, 16.62], [1.038, 2.317, 24.566], [4.59, 6.353, 20.96], [7.828, 7.282, 13.748], [9.132, 9.986, 17.165], [6.294, 7.613, 22.595], [4.332, 3.494, 20.387], [9.428, 4.246, 19.829], [1.806, 6.351, 12.588], [3.12, 1.212, 18.783], [4.824, 3.847, 17.436], [4.546, 7.566, 24.547], [9.436, 1.69, 18.578], [8.077, 5.37, 18.99], [2.792, 10.334, 22.8], [9.424, 6.952, 18.68], [4.586, 1.009, 20.97], [4.543, 6.199, 23.075], [4.606, 10.471, 19.056], [4.254, 9.989, 17.067], [6.679, 3.321, 15.719], [2.934, 5.435, 15.068], [7.483, 7.102, 15.963], [0.523, 8.367, 13.549], [1.154, 4.412, 13.919], [0.729, 3.163, 16.163], [1.1, 0.286, 16.549], [6.081, 8.928, 15.373], [3.222, 1.989, 16.046], [0.806, 5.14, 17.898], [8.578, 1.898, 15.451], [7.023, 0.083, 13.709], [6.687, 4.055, 19.67], [5.582, 9.866, 12.18], [3.515, 7.493, 16.53], [8.031, 4.998, 17.041], [10.057, 9.534, 19.538]]}, "structure_after_r2SCAN": {"cell_angstrom": [10.5, 10.5, 30.0], "elements": "O O Si O Si O Si O O O O Si O Si O O Si O O O O O O Si O O O O Si O O O Si Si Si O O Si O O Si O Si O O Si Si O O Si O Si Si O Si Si O O O O O O O O O O O Si O O Si Si Hf O O Hf O Hf Hf O O O O O O Hf O Hf O O O O O Hf Hf O Hf Hf O O Hf Hf O O Hf Hf Hf O O Hf O Hf O O O O O O Hf Hf O O O Hf O Hf O O O O O O O O O O O O Hf O O O Hf Hf O La O La Ba La O O O Ba Ba O La O O Ba O O", "tags": "111000110001001010101111110011110111101001001100010100001011100110110101222222112212222211212222122111211211212111222212121211211121111121121121111111111111111111", "positions_angstrom": [[7.18, 3.404, 10.634], [3.088, 6.093, 10.146], [9.619, 6.693, 10.147], [10.055, 2.446, 9.177], [4.059, 4.326, 6.227], [10.076, 6.903, 8.019], [3.127, 6.602, 11.716], [9.054, 2.317, 12.14], [9.13, 8.247, 6.14], [6.52, 6.773, 7.982], [8.006, 0.011, 6.072], [4.728, 9.104, 11.01], [5.602, 4.932, 6.161], [1.937, 6.441, 5.919], [0.616, 7.486, 9.959], [5.473, 0.71, 6.81], [4.238, 5.249, 14.216], [7.048, 4.171, 8.214], [9.775, 5.917, 14.224], [9.766, 10.467, 7.925], [8.944, 0.391, 10.378], [5.678, 8.057, 10.179], [4.134, 10.142, 9.893], [3.93, 1.201, 9.552], [5.351, 1.99, 9.334], [9.414, 6.693, 11.776], [3.003, 5.303, 5.381], [2.064, 6.485, 7.544], [9.612, 0.812, 11.801], [7.95, 4.664, 12.824], [1.788, 4.048, 9.224], [6.61, 2.397, 13.065], [3.913, 1.186, 6.654], [8.624, 6.136, 13.1], [6.101, 3.462, 9.443], [5.809, 1.056, 15.69], [4.22, 5.834, 12.663], [9.46, 9.825, 6.435], [4.574, 3.692, 14.264], [7.665, 1.368, 8.267], [1.809, 9.397, 6.177], [8.257, 7.511, 9.687], [6.841, 5.403, 7.159], [6.835, 9.361, 8.186], [9.201, 10.248, 12.912], [0.329, 3.746, 9.848], [6.793, 7.977, 9.041], [0.389, 10.054, 5.651], [3.007, 0.001, 5.944], [5.516, 10.1, 16.292], [3.948, 2.685, 5.935], [3.288, 4.74, 9.272], [1.074, 7.456, 8.38], [0.328, 6.162, 5.614], [9.141, 1.09, 8.941], [9.542, 6.713, 6.492], [2.11, 2.292, 13.297], [3.537, 4.511, 7.708], [4.775, 4.331, 9.849], [6.257, 9.521, 17.652], [9.866, 5.059, 9.86], [3.166, 1.264, 8.099], [1.465, 8.93, 7.739], [0.845, 3.341, 11.364], [3.497, 8.202, 11.627], [2.218, 7.992, 5.415], [0.739, 0.758, 11.621], [7.646, 3.187, 12.167], [8.254, 5.712, 6.379], [3.0, 1.863, 10.717], [6.946, 0.243, 7.316], [1.782, 2.01, 11.777], [9.445, 9.001, 23.849], [2.441, 2.504, 22.28], [7.69, 4.908, 24.276], [7.693, 1.093, 22.76], [9.439, 2.506, 22.277], [4.192, 1.093, 22.764], [4.495, 5.017, 18.729], [7.761, 1.529, 20.528], [2.441, 7.751, 22.264], [0.693, 10.145, 24.281], [7.403, 9.133, 20.046], [7.696, 10.15, 24.281], [9.443, 5.224, 22.461], [5.943, 9.002, 23.853], [5.941, 10.478, 22.471], [0.694, 6.339, 22.744], [5.933, 1.225, 18.66], [0.958, 3.472, 19.331], [4.189, 10.149, 24.286], [4.221, 8.904, 19.857], [9.448, 7.752, 22.261], [2.443, 3.757, 23.862], [5.942, 3.76, 23.857], [7.69, 2.464, 24.233], [2.351, 2.376, 20.099], [9.441, 3.758, 23.859], [9.444, 10.478, 22.465], [5.92, 6.636, 18.445], [5.843, 2.472, 20.213], [9.299, 7.962, 20.137], [4.194, 2.462, 24.237], [5.349, 6.039, 15.137], [5.895, 7.78, 20.151], [0.693, 1.092, 22.759], [9.678, 2.573, 20.055], [0.63, 6.963, 20.496], [0.692, 7.703, 24.219], [7.872, 10.549, 18.623], [0.693, 4.902, 24.277], [0.258, 9.316, 17.343], [0.664, 7.893, 16.1], [2.819, 6.203, 18.467], [5.943, 5.225, 22.456], [7.695, 7.709, 24.215], [5.938, 2.504, 22.276], [2.444, 5.222, 22.463], [2.501, 7.553, 19.947], [7.693, 6.342, 22.742], [1.874, 8.828, 18.563], [4.194, 4.906, 24.277], [7.654, 6.609, 20.604], [2.442, 9.0, 23.851], [0.688, 1.311, 20.704], [9.823, 1.703, 16.326], [0.688, 2.459, 24.234], [4.273, 6.475, 20.633], [7.688, 7.302, 13.666], [8.817, 10.044, 16.874], [5.945, 7.755, 22.263], [3.991, 3.618, 20.074], [9.125, 4.387, 19.593], [1.703, 6.382, 12.414], [2.749, 1.326, 18.479], [4.563, 3.926, 17.185], [4.196, 7.708, 24.215], [9.094, 1.811, 18.248], [7.767, 5.46, 18.743], [2.442, 10.476, 22.468], [9.044, 7.102, 18.347], [4.228, 1.135, 20.651], [4.193, 6.341, 22.742], [4.223, 10.59, 18.787], [3.958, 10.115, 16.786], [6.484, 3.412, 15.483], [2.74, 5.469, 14.879], [7.239, 7.234, 15.88], [0.461, 8.401, 13.428], [0.976, 4.442, 13.708], [0.482, 3.251, 15.894], [0.819, 0.34, 16.224], [5.792, 9.002, 15.156], [3.011, 2.098, 15.814], [0.455, 5.316, 17.485], [8.374, 1.946, 15.138], [6.968, 0.157, 13.626], [6.359, 4.176, 19.401], [5.5, 9.906, 12.128], [3.296, 7.602, 16.256], [7.804, 5.064, 16.804], [9.743, 9.667, 19.247]]}, "run_times": ["melt and quench of 2 cells with the learned potential PET-MAD, 64 runs (162 atoms): 1,986 to 5,332 s each on 4 vCPUs (AMD EPYC, Intel Xeon).", "r²SCAN relaxation, 128 runs (162 atoms): 138 to 1,000 s each on 16 vCPUs (AMD EPYC, Intel Xeon).", "HSE06 single point, 4 runs (162 atoms): 457 to 751 s each on 16 vCPUs (AMD EPYC)."]}